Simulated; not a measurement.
{"formula": "Ba8IrPt2Au", "space_group": "Cmmm", "property": "optical response and colour of a metal", "method": {"name": "r²SCAN", "program": "dft", "known_error": "In our tests on 21 metals, its reflectance near 633 nm missed the measured one by 4 percentage points in the median, but by 19 to 28 in copper, TiN and AuAl₂, and in an earlier test by 38 in VN."}, "notes": ["The spectrum is that of independent particles, without local fields or spin–orbit coupling. The free electrons' damping isn't calculated, but taken as 0.1 eV. The transitions between bands are smeared by 0.1 eV, and their lifetimes, which would smooth peaks and dips, are left out.", "A reflectance is a flat surface's at normal incidence, and the colour is that of its mirror reflection in daylight. They and ε are means over polarisations. The film is free-standing and has that mean ε, and the sunlight is AM1.5G. The sphere is far smaller than the wavelength, and a value for a range is a mean over photon energy. The dip is the lowest clear local minimum from 390 to 750 nm, and its place is only rough.", "The lowest plasmon is taken as the first energy at which ε₁ rises through zero with an ε₂ under 2, or under 5 if that zero is sharp. The strongest peak of energy loss can lie far higher."], "values": {"unscreened_plasma_energy_of_free_electrons_eV": 1.71, "least_unscreened_plasma_energy_over_polarisations_eV": 1.58, "polarisation_of_plasmon_and_onset": "along a", "lowest_plasmon_eV": 6.91, "interband_onset_eV": null, "reflectance_percent": {"450 nm": 25, "550 nm": 43, "633 nm": 51, "650 nm": 53}, "permittivity_at_633_nm": {"ε1": -3.6, "ε2": 9.1}, "dip_in_reflectance": {"wavelength_nm": 440, "reflectance_percent": 24}, "interband_ε2": {"0.5 eV": 15, "0.75 eV": 28, "1 eV": 24, "1.25 eV": 19, "1.5 eV": 16, "2 eV": 8.5, "3 eV": 6.0, "5 eV": 3.6}, "plasmonic_quality_−ε1/ε2_at_633_nm": 0.4, "colour_CIELAB": {"L*": 71, "a*": 1, "b*": 21, "C*": 21}, "sunlight_absorbed_by_an_opaque_piece_percent": 53, "daylight_through_a_10_nm_film_percent": 51, "width_of_hyperbolic_range_eV": 0.0, "absorption_of_a_small_sphere_in_water_um2_per_um3": {"400 to 700 nm": 30, "700 to 1350 nm": 7.7}, "mean_interband_ε2_from_800_to_2500_nm": 21}, "structure": {"cell": {"a": 10.637, "b": 10.68, "c": 9.334}, "sites": [["Ba", "4i", 0, 0.2918, 0], ["Ba", "4j", 0, 0.3097, 0.5], ["Ba", "8o", 0.2011, 0, 0.2348], ["Ir", "2a", 0, 0, 0], ["Pt", "4l", 0, 0.5, 0.2466], ["Au", "2d", 0, 0, 0.5]], "relaxed_in": "r²SCAN", "starting_structure": "a calculated one from the Alexandria database"}, "ground_state": {"method": "r²SCAN", "program": "dft", "energy_above_hull_meV_per_atom": 3, "magnetic_order": "none"}, "notes_on_the_results": {"notes": ["The free electrons' plasma energy is 1.71 eV (1.8 along a, 1.8 along b and 1.6 along c). The plasmon is given for light polarised along a, where the crystal conducts best. That polarisation's ε₁ first rises through zero at 0.39 eV, but with an ε₂ of 22 that is too damped to count as a plasmon. The lowest zero that is sharp, or has little loss, is the plasmon at 6.91 eV. By axis, the lowest plasmons are: 6.91 eV (a zero at 0.39 eV is too damped) along a, 6.96 eV (a zero at 0.39 eV is too damped) along b and 6.88 eV (a zero at 0.37 eV is too damped) along c.", "Up to 8 eV, the mean ε₂ of the transitions between bands has local peaks of 28 at 0.8 eV and 6.0 at 3.2 eV. For light polarised along a, the ε₂ of the transitions between bands is already over 1 at 0.3 eV, the lowest energy that is looked at, so no onset is given. A clear window, in which it stays under 1 just above the plasmon, is looked for only where the plasmon lies under 5 eV.", "At 633 nm, depending on the polarisation, it reflects 52% along a, 53% along b and 47% along c, a contrast of 6 points.", "Between 0.5 and 5 eV, a small sphere of it in water absorbs with its most prominent peak at 2.40 eV, where its cross-section for each volume is 38 μm² per μm³ and ε is −1.7 + 6.1i for the polarisation that absorbs most. By 5 eV that cross-section has risen further, to 85. The sphere's plasmon needs ε₁ near −3.5 and a small ε₂.", "From 0.89 eV to 1.65 eV, ε₁ is negative for one polarisation and positive for another, and that is the widest of several such stretches. But to count as hyperbolic it has to be larger in size than ε₂ in both, and no such range is 0.05 eV wide. Within that stretch it comes nearest at 1.16 eV, where ε is 6.2 + 20i along a, 3.4 + 23i along b and −6.4 + 21i along c.", "The remaining notes are on the crystal's structure and ground state.", "The crystal's relaxation began in space group P2/m with 12 atoms in the primitive cell, and ended within 0.03 Å of the higher symmetry of space group Cmmm."]}, "run_times": {"this_property": ["r²SCAN single point with independent-particle optics (12 atoms, 108 k-points, 269 bands, k·p interpolation between the k-points): 81 s on 16 vCPUs (AMD EPYC)."]}}